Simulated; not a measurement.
{"formula": "Pr2NiZrO6", "space_group": "P2_1/c", "property": "band gap", "method": {"name": "HSE06, without phonons or spin–orbit coupling", "program": "our DFT code", "known_error": "In our tests on 44 magnetic insulators of 3d metals, HSE06 missed the measured gap, mostly an edge of absorption, by 0.7 eV on average, and was usually too wide."}, "notes": ["Whether the gap is direct is judged in the zone of the magnetic cell, which is twice as large as the crystal's primitive cell and folds its bands.", "Real 4f levels can lie within the gap, and absorb light below it.", "Excitations within a partly filled d shell can absorb light far below this gap.", "The remaining notes are on the crystal's structure and ground state.", "Pr is calculated as trivalent, with its 4f electrons held in the core, so their moment and levels are left out. Its PAW file is pslibrary's, regenerated with an added f projector that was set by agreement with VASP.", "Pr's filled 4f level can really lie above the anions' bands, and narrow the gap greatly. Pr₂O₃'s measured optical gap is 3.9 eV (quoted by Boust et al., arXiv:2110.00400), while in our test HSE06 gave 5.3 with Pr's 4f shell frozen.", "r²SCAN+U can choose the wrong magnetic order, or give one to a crystal that really has none."], "values": {"band_gap_eV": 5.21, "gap_type": "indirect, but nearly direct", "least_direct_gap_eV": 5.23, "sizes_of_the_largest_moments_within_atomic_spheres_μB": {"Ni": 1.72}}, "structure": {"cell": {"a": 5.595, "b": 5.804, "c": 9.717, "beta": 124.47}, "sites": [["Pr", "4e", 0.2329, 0.056, 0.7486], ["Ni", "2a", 0, 0, 0], ["Zr", "2d", 0.5, 0, 0.5], ["O", "4e", 0.1492, 0.2005, 0.4481], ["O", "4e", 0.2453, 0.7047, 0.4453], ["O", "4e", 0.3517, 0.0341, 0.2498]], "relaxed_in": "r²SCAN+U (U = 2.4 eV on Ni)", "starting_structure": "a calculated one from the Open Quantum Materials Database"}, "ground_state": {"method": "r²SCAN+U", "program": "our DFT code", "energy_above_hull_meV_per_atom": 8, "band_gap_eV": 4.2, "magnetic_order_without_4f_moments": "antiferromagnetic"}, "run_times": {"this_property": ["Our DFT code, HSE06 single point with band energies (40 atoms, 12 k-points, bands at 8 k-points, spin-polarised): 21 min on 16 vCPUs (AMD EPYC)."]}}